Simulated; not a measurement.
{"formula": "Sc3InCN", "space_group": "P-3m1", "property": "magnetic moments under pressure", "method": {"name": "r²SCAN, from cells of slightly less and more volume with the shape and atoms relaxed, at 0 K", "program": "dft", "known_error": "In our tests of r²SCAN on three strongly magnetic metals, the net moment's fall with pressure was within 12% of the measured one in two of them, but three times too small in YFe₂, and in 29 crystals whose d ln m/d ln V was 1 or more, another meta-GGA found no magnetic order in half, and typically differed by a factor of two in the rest."}, "caution": "The crystal's structure or ground state is in some doubt; see the notes after the results.", "values": {"log_moment_slope_with_log_volume": null, "hydrostatic_bulk_modulus_GPa": 104}, "structure": {"cell": {"a": 3.277, "c": 20.619}, "sites": [["Sc", "1a", 0, 0, 0], ["Sc", "1b", 0, 0, 0.5], ["Sc", "2d", "1/3", "2/3", 0.1199], ["Sc", "2d", "1/3", "2/3", 0.3754], ["In", "2c", 0, 0, 0.244], ["C", "2d", "1/3", "2/3", 0.57], ["N", "2d", "1/3", "2/3", 0.9357]], "relaxed_in": "r²SCAN", "starting_structure": "a calculated one from the Open Quantum Materials Database"}, "ground_state": {"method": "r²SCAN", "program": "dft", "energy_above_hull_meV_per_atom": 83, "magnetic_order": "ferromagnetic"}, "notes_on_the_results": {"notes": ["With 2% less and more volume (steps of 0.02 in ln V), and the shape and atoms relaxed, in the same magnetic order, the pressure changes by +2.20 and −1.96 GPa, which is a bulk modulus of 104 GPa. Each 1% of volume changes a by 0.30% and c by 0.40%.", "The moments are too weak for a slope, at 0.046 μB per atom. From the squeezed cell to the stretched one, the integral of the spin density's size is 0.049, 0.046 and 0.044 μB per atom.", "The remaining notes are on the crystal's structure and ground state.", "DFT often gives a metal weak moments that the real one lacks, so this one's may not be real."]}, "run_times": {"this_property": ["r²SCAN relaxation in a fixed cell, 5 runs (12 atoms, 450 k-points, spin-polarised): from 22 s to 98 s (both of those: 4 steps) on 16 vCPUs, summing to 3.4 min."]}}